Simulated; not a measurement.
{"formula": "Hf3Ge", "space_group": "P4_2/n", "property": "core-level shift in X-ray photoemission", "of": {"line": "Ge 3d", "reference": "germanium, in space group 227"}, "method": {"name": "r²SCAN without spin–orbit coupling, with a core electron lifted to the Fermi level on one atom in a supercell of 64 atoms, and the valence electrons relaxed (ΔSCF). Our own script subtracts the reference crystal's result", "program": "VASP 6.6.1, with our DFT code and pydefect 0.10.1 for a charged supercell's images", "known_error": "In our tests on 43 lines of metals it missed the measured shifts by 0.3 eV on average, and Pd's and Pt's in intermetallics were about 0.6 too high."}, "notes": ["The reference is counted from its valence band's top, so the shift is higher than it would be from its Fermi level, by up to its gap. The reference's hole is corrected for its periodic images, and that is subtracted with it.", "A positive shift is a higher binding energy than the reference's. The initial-state part is from the level's depth in the ground state, and the screening part is positive where the hole is screened less well than in the reference. Satellites, vibrations and surfaces are left out.", "The level's depth is from the crystal's own cell, and the screening part from two runs of the supercell with the same settings, with the hole and without. There the hole's atom is a species of its own, and the others may have softer PAW files.", "The reference was calculated at its measured structure."], "structure": {"origin_choice": 2, "cell": {"a": 10.936, "c": 5.417}, "sites": [["Hf", "8g", 0.034, 0.5686, 0.2446], ["Hf", "8g", 0.1096, 0.2224, 0.0284], ["Hf", "8g", 0.1428, 0.6677, 0.7242], ["Ge", "8g", 0.0463, 0.2087, 0.5359]], "relaxed_in": "r²SCAN", "starting_structure": "a calculated one from the Materials Project"}, "values": {"binding_energy_from_the_fermi_level_eV": 28.04, "binding_energy_shift_eV": -1.32, "initial_state_part_eV": -1.13, "screening_part_eV": -0.19, "counted_from": "the Fermi level", "reference_counted_from": "the valence band's top"}, "ground_state": {"method": "r²SCAN", "program": "our DFT code", "energy_above_hull_meV_per_atom": 19, "magnetic_order": "none"}, "run_times": {"this_property": ["Our DFT code, r²SCAN DFPT permittivity and Born charges with their ground state (2 atoms, 9×9×9 k-mesh, further k-points of its own for the field's response): 6 s on 4 vCPUs (AMD EPYC).", "pydefect, image-charge correction: 3 s on 4 vCPUs (AMD EPYC).", "Its runs, timed or not, include those on its reference."]}}